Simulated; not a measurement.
{"step": "CH2C(C)CO* → CH2CC* + CO*", "face": "Ru(10-15)", "about": "Part of a network of reactions for the thermal atomic layer deposition of Ru on itself. The slab was cut from the crystal at rev-vdW-DF2's lattice (a = 2.711, c = 4.276 Å), and is 7.2 Å thick, with its lowest 50% of atoms held. It has narrow (0001) terraces, between steps of both close-packed sorts. In rev-vdW-DF2's tests of this slab with Cl, CO and an adatom, a finer k-mesh than the energies' moved an energy of adsorption by up to 0.01 eV (0.6%), a wider cell (where the site was the same) by 0.01 eV (0.6%), and more held layers by 0.13 eV (7.0%), where the percentages are of those energies' mean size.", "method": "Plane-wave PAW DFT in our DFT code. rev-vdW-DF2 made the structures and vibrations, from starts that learned potentials proposed, and r²SCAN+rVV10, optB88-vdW and RPBE are single points on those structures. optB88-vdW is close kin to rev-vdW-DF2, so their agreement shows little, and RPBE has no dispersion, so it binds large fragments too weakly. A star marks what is adsorbed. Each fragment is alone in its cell on a clean face, where a film that grows is crowded and rough. Energies are electronic, with no zero-point energy unless they say so. The slab is Ru80, with its lowest 40 atoms held, in a cell of 1.35 nm² by 22.5 Å, with a dipole correction. Its k-mesh is 2×2 shifted for structures and 3×3 for energies, which are extrapolated from a Gaussian smearing of 0.2 eV. Each energy had a search for lower electronic states. rev-vdW-DF2's also tested for a magnet, and the other methods have spin only where it found one. Wavenumbers are with the slab held still, so by the reduced mass the stretch of a bond to one of its atoms is too low, by up to about half where that atom is much the lighter. Reactants and products are each at their lowest found, and apart, from runs that aren't among those timed here. Atoms count as bonded within 1.22 times the sum of their covalent radii plus 0.1 Å, and hollows of different stacking aren't told apart.", "search": "The learned potential PET-MAD began 18 scans and 40 guesses with the bonds half made, and refined the lowest, which it also tried at 24 other places. Another learned potential climbed from 32 copies of the lowest tops. DFT tried 1 of the lowest paths, and a lower one may exist. Moves between sites and conformers are taken to be faster than the step. One calculator jumped between all these structures, which is the likely cause of any warning on its trajectory's energy.", "known_errors": ["Against 15 barriers of small molecules on Ru, Rh, Ir and NiAl, derived from measurements (three are those of functionals that match molecular beams, one of them RPBE), the mean absolute error was 0.41 eV (46% of the mean size) in rev-vdW-DF2, 0.50 (55%) in r²SCAN+rVV10, 0.35 (39%) in optB88-vdW and 0.16 (18%) in RPBE. On average rev-vdW-DF2 put the 7 from the gas 0.56 eV (77%) too low, the 5 splittings on the surface 0.29 eV (31%) too low and the 3 recombinations 0.28 eV (22%) too high. In rev-vdW-DF2, 29 differences between them of over 0.2 eV (0.87 on average) were 58% off, and 86% had the right sign. So rev-vdW-DF2 missed our pass mark (0.2 eV and 25%, with differences under 50% off and 85% right in sign). RPBE met it. Trends between faces are barely tested. No measured case had a halogen, a precursor or a large ligand, or was on Mo or a silicide.", "A random 162 steps were searched again on PET-MAD alone, about three times as hard and from another seed. In rev-vdW-DF2 its top was over 0.1 eV lower (about 14% of a typical barrier) in 24, and that much higher in 11. Only 10 of the lower ones were converged saddles that lead to the products, and those were at most 0.5 eV lower.", "As a test of the program alone, VASP made r²SCAN+rVV10 single points on the same structures for 1099 steps of smaller fragments without spin. Its barriers differed from our DFT code's by a mean 0.004 eV (0.6% of their mean size), and by at most 0.03."], "outcome": "The top is a saddle that was converged on DFT's forces, with a negative curvature along its mode. DFT relaxations from its two sides gave the structures before and after it. Those could stop at 0.05 eV/Å, so either may be a shelf and no true minimum.", "top_above_the_reactants_eV": {"rev-vdW-DF2": 0.16, "r²SCAN+rVV10": 0.3, "optB88-vdW": 0.09, "RPBE": -0.33, "range": "0.63 eV, 286% of their mean size (0.21 eV without RPBE)"}, "reaction_energy_eV": {"rev-vdW-DF2": -0.95, "r²SCAN+rVV10": -0.96, "optB88-vdW": -0.96, "RPBE": -1.13, "range": "0.18 eV, 18% of their mean size (0.01 eV without RPBE)", "signs": "agree"}, "rates": {"about": "By transition-state theory, at kT/h over the highest in free energy of the top and the two sides, with no tunnelling, diffusion or count of equivalent paths. Where two fragments meet, a constant is per site, and is to be multiplied by both coverages. The adsorbate's atoms vibrate harmonically on a rigid slab, with imaginary modes and those under 50 cm⁻¹ raised to that, which understates the entropy of what is loosely bound.", "°C": [200, 300, 400], "forward": {"rev-vdW-DF2_zero_point_change_to_the_top_eV": -0.05, "rev-vdW-DF2_prefactor_over_the_top_at_300_°C_per_s": "6.8e+13", "log10_rate_constant_per_s": {"rev-vdW-DF2": [12.5, 12.8, 13.0], "r²SCAN+rVV10": [11.0, 11.6, 12.0], "optB88-vdW": [13.0, 13.1, 13.1], "RPBE": [13.0, 13.1, 13.1], "range": [2.0, 1.5, 1.1], "range_without_RPBE": [2.0, 1.5, 1.1]}}, "backward": {"rev-vdW-DF2_zero_point_change_to_the_top_eV": 0.01, "rev-vdW-DF2_prefactor_over_the_top_at_300_°C_per_s": "2.0e+13", "log10_rate_constant_per_s": {"rev-vdW-DF2": [1.2, 3.4, 4.9], "r²SCAN+rVV10": [-0.3, 2.1, 3.8], "optB88-vdW": [1.7, 3.6, 4.9], "RPBE": [-0.2, 2.0, 3.6], "range": [2.0, 1.6, 1.3], "range_without_RPBE": [2.0, 1.5, 1.1]}}}, "in_rev-vdW-DF2": {"apart": {"CH2C(C)CO*": "C to 3 Ru (×2); C to 2 Ru; C to 1 Ru; O to 2 Ru", "CH2CC*": "C to 3 Ru; C to 2 Ru; C to 1 Ru", "CO*": "C to 3 Ru; O to 2 Ru"}, "along_the_path": {"before": {"eV_against_the_top_on_the_structures_mesh": -0.09, "parting_C2–C6_Å": 1.51, "bonded": "C to 3 Ru; C to 2 Ru; C to 1 Ru (×2)"}, "top": {"eV_against_the_top_on_the_structures_mesh": 0.0, "parting_C2–C6_Å": 1.72, "bonded": "C to 3 Ru; C to 2 Ru; C to 1 Ru (×2)"}, "after": {"eV_against_the_top_on_the_structures_mesh": -1.01, "parting_C2–C6_Å": 2.97, "bonded": "C to 3 Ru; C to 2 Ru (×2); C to 1 Ru"}}, "at_the_top": {"bonds_to_the_slab_Å": {"C1–Ru(s)": [2.04, 2.04, 2.05], "C2–Ru(s)": [2.29, 2.3], "C3–Ru(s)": [2.13], "C6–Ru(s)": [1.92]}, "own_bonds_Å": {"C1–C2": 1.44, "C2–C3": 1.45, "C3–H4": 1.1, "C3–H5": 1.09, "C2–C6": 1.72, "C6–O7": 1.19}, "bader_charge_e": -0.93, "bader_charges_e": {"C1": -0.48, "C2": -0.18, "C3": -0.14, "H4": 0.05, "H5": 0.06, "C6": 0.84, "O7": -1.07}, "work_function_eV": {"clean": 4.87, "with_it": 5.07}, "d_band_centre_of_the_bonded_atoms_when_clean_eV": -1.45, "largest_move_of_a_slab_atom_Å": 0.13, "wavenumbers_cm-1": "352i 60 144 221 282 357 371 404 413 499 544 570 647 880 948 1033 1244 1387 1780 2988 3073", "structure_Å": "C1 0.00 0.00 -0.06; C2 1.03 0.17 0.93; C3 1.30 1.37 1.70; H4 0.47 2.08 1.82; H5 1.95 1.27 2.58; C6 1.68 -1.27 1.61; O7 1.32 -1.72 2.65; Ru(s) 0.45 -1.37 -1.51; Ru(s) 0.15 1.45 -1.50; Ru(s) -1.95 -0.19 -0.63; Ru(s) 2.67 -1.12 -0.04; Ru(s) 2.43 1.68 -0.08"}}, "notes": ["In RPBE the top lies below the reactants or the products, so the barrier is only the rise to the higher of those."], "run_times": ["a search for a fragment's poses with the learned potential PET-MAD (87 atoms): 560 s on 16 vCPUs (AMD EPYC).", "a search for a step's saddles with the learned potential PET-MAD (87 atoms): 739 s on 16 vCPUs (Intel Xeon).", "rev-vdW-DF2 search for a saddle and its ends in our DFT code, with the learned potential PET-MAD choosing the steps (87 atoms): 541 s on 16 vCPUs (AMD EPYC).", "rev-vdW-DF2 relaxation of a slab in our DFT code (80 atoms): 45 s on 16 vCPUs (AMD EPYC).", "rev-vdW-DF2 single point on a slab in our DFT code, with a search for lower electronic states, 3 runs (80 to 87 atoms): 29 to 407 s each on 16 vCPUs (AMD EPYC).", "r²SCAN+rVV10 single point on a slab in our DFT code, with a search for lower electronic states, 2 runs (80 to 87 atoms): 156 to 498 s each on 16 vCPUs (AMD EPYC, Intel Xeon).", "optB88-vdW single point on a slab in our DFT code, with a search for lower electronic states, 2 runs (80 to 87 atoms): 54 to 55 s each on 16 vCPUs (AMD EPYC).", "RPBE single point on a slab in our DFT code, with a search for lower electronic states, 2 runs (80 to 87 atoms): 37 to 65 s each on 16 vCPUs (AMD EPYC).", "searches for saddles and their ends with a learned potential, and not DFT (87 atoms): 38 s on one shared H100.", "rev-vdW-DF2 force constants of an adsorbate by finite differences in our DFT code, 2 runs (87 atoms): 1,144 to 1,569 s each on 16 vCPUs (Intel Xeon)."]}